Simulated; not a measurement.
{"material": "amorphous SiO₂/largely crystalline HfO₂ with an oxide layer of 50% Lu and 50% Yb", "family": "dipole layers between amorphous silica and largely crystalline hafnia", "design": {"dopant": "Lu", "codopant": "Yb", "share": 50}, "added_cations_1e14_per_cm2": {"Lu": 3.63, "Yb": 3.63}, "method": "Learned potentials made this structure. NEP89 quenched the two films, and PET-MAD relaxed them, and then, with every mass set to 25 u, melted the middle of the stack at 5000 K, held it at 3200 K for 4.5 ps, cooled it to 1400 K in 9 ps and then to 100 K, and relaxed it. r²SCAN in VASP at 420 eV (PAW, Γ point, dipole correction) then relaxed it for up to 12 steps, towards 0.12 eV/Å. Atoms tagged 0 stayed where the potentials put them, and those tagged 2 moved as one body. A threshold shift is the vacuum step of a blank, which is the same stack with a layer of HfO₂, less this stack's. The learned potential is poor for open 4f shells, so it melted Lu in place of Yb, and only the DFT relaxation tells the two apart. There Yb is trivalent, with its 4f electrons held in the core, so their levels are left out of the gap. Our DFT code has no PAW file of Eu, Gd or Yb with 4f in the core, so VASP calculated these cells. The undoped ones are our DFT code's.", "check_against_measurements": "This method missed its check: for six elements, differences between mean shifts were 0.32 V off, where 0.25 was allowed and predicting no change gives 0.44. That supports a large change's direction, and not its size. The other quantities are unchecked. No measured shift was compared for Lu. No measured shift was compared for Yb.", "limits": "There is no silicon channel, gate metal or fixed charge, and the layer was put at the interface by hand. The potentials have no explicit long-range electrostatics. PET-MAD's energies favour large dipoles more than r²SCAN's do, so it probably exaggerates differences between layers. The slab's free faces can set its gap. The melt's height is fixed by an assumed volume for each oxide, which the added thickness mostly repeats.", "note": "This is one small glass. Its step scatters from glass to glass by 0.6 to 1.2 V, depending on the layer, so only the mean of many is a prediction. A state's shares are of its weight inside VASP's PAW spheres, and another division would give other shares.", "zero_of_the_shifts": "The blank only adds HfO₂ to HfO₂, which should shift nothing, yet its vacuum step lies 0.26 ± 0.05 V from that of the stack with no layer, for an unknown cause. So the zero of these shifts is unsure by about that much, and those from the blank were mostly more negative than the measured ones.", "threshold_shift_of_all_cells_V": {"mean": -0.288, "standard_error": 0.083, "cells": 128, "mean_from_the_stack_with_no_layer": -0.023}, "r2SCAN": {"vacuum_step_hafnia_less_silica_eV": -1.164, "slab_gap_eV": 3.908, "highest_filled_state_shares": {"O": 0.92, "Si": 0.0, "Hf": 0.06, "Yb": 0.0, "Lu": 0.02}, "lowest_empty_state_shares": {"O": 0.18, "Si": 0.0, "Hf": 0.55, "Yb": 0.05, "Lu": 0.21}, "threshold_shift_V": 0.368, "largest_force_left_eV_per_angstrom": 0.158, "dopants": {"Lu": {"effective_coordination_number": 4.78, "oxygen_bond_angstrom": 2.161, "share_of_its_oxygens_on_Si": 0.71, "share_of_its_oxygens_on_Hf": 0.29}, "Yb": {"effective_coordination_number": 5.15, "oxygen_bond_angstrom": 2.194, "share_of_its_oxygens_on_Si": 0.65, "share_of_its_oxygens_on_Hf": 0.41}}, "Si_O_Si_bridges": 38, "oxygens_on_one_Si": 20, "O_O_bonds": 0}, "structure_from_the_learned_potentials": {"cell_angstrom": [10.5, 10.5, 29.0], "elements": "O Si O O Si O O O Si O O O Si Si O O Si O O Si Si Si O O O O O O O Si Si O O Si O Si Si O Si O O O O O O O Si O O Si O Si O Si O Si O O O Si O O O Si O O Si Si O O O O O O Hf O O Hf O Hf O Hf O O Hf O O O O O O Hf O O Hf Hf O O Hf O Hf O O O O O O Hf Hf Hf O Hf O Hf Hf O Hf O O O O Hf O O O Hf Hf O O Hf O O O Hf O O Hf O O O Hf O O O O O O O Yb O Lu Yb O O O O O Yb Lu Lu O Yb Lu O", "tags": "11101001111001111000000001101101110011010000100011111010011010010000101122212222121121212211212111112211211111222112112211221221122212111222122111111111111111111111", "positions_angstrom": [[10.282, 10.102, 12.478], [5.07, 9.028, 15.469], [6.002, 6.203, 9.176], [5.727, 4.44, 7.344], [2.633, 8.141, 10.94], [9.86, 3.636, 5.945], [4.069, 10.345, 7.683], [7.573, 8.391, 10.727], [7.786, 0.769, 14.809], [6.896, 3.76, 9.67], [0.838, 6.761, 14.397], [3.89, 1.062, 5.341], [5.192, 7.603, 6.129], [5.906, 2.446, 13.295], [1.048, 4.7, 10.003], [3.303, 5.653, 9.015], [1.705, 5.932, 9.227], [2.062, 2.992, 5.693], [9.553, 6.292, 6.103], [6.739, 4.906, 8.502], [4.602, 10.347, 6.138], [10.162, 10.208, 6.571], [0.714, 2.523, 7.881], [4.682, 3.587, 5.257], [3.867, 2.398, 7.599], [9.287, 4.805, 13.971], [8.432, 9.84, 14.409], [0.279, 1.008, 5.773], [8.77, 2.138, 8.904], [8.49, 8.662, 9.424], [3.622, 2.554, 5.98], [1.544, 7.156, 10.284], [5.091, 2.264, 11.914], [10.047, 5.917, 14.861], [6.201, 0.14, 6.306], [4.479, 6.776, 8.972], [0.399, 10.23, 10.961], [0.449, 1.252, 10.35], [4.22, 1.172, 8.625], [2.779, 3.172, 11.069], [7.399, 4.626, 5.369], [4.439, 8.884, 5.431], [8.222, 4.952, 7.816], [5.248, 6.187, 5.334], [5.91, 1.428, 9.025], [1.017, 6.368, 7.81], [5.783, 4.693, 5.752], [9.318, 7.638, 8.438], [9.071, 7.238, 15.058], [1.588, 4.176, 11.496], [1.837, 9.564, 10.736], [3.561, 1.86, 11.46], [3.786, 8.022, 15.57], [8.778, 4.847, 6.269], [3.554, 1.019, 10.045], [7.301, 9.563, 6.808], [8.658, 9.953, 6.03], [4.954, 2.537, 14.58], [2.878, 8.084, 12.551], [10.303, 7.266, 7.194], [7.768, 1.553, 11.119], [10.142, 0.188, 8.125], [4.367, 7.405, 7.499], [7.27, 2.149, 9.639], [7.586, 9.566, 8.411], [0.325, 8.695, 6.54], [10.347, 1.604, 8.892], [0.586, 2.57, 6.265], [0.316, 3.433, 12.11], [6.732, 8.081, 6.406], [9.599, 9.564, 10.243], [4.037, 7.894, 10.111], [8.601, 9.486, 21.729], [5.102, 6.764, 21.928], [1.603, 8.238, 23.314], [6.825, 3.188, 19.816], [3.344, 1.842, 23.738], [10.348, 0.401, 22.208], [5.095, 4.234, 21.732], [10.349, 5.65, 22.215], [5.025, 5.948, 18.247], [5.104, 8.237, 23.318], [4.191, 10.448, 15.821], [6.98, 5.308, 16.42], [6.85, 0.4, 22.215], [3.379, 8.333, 18.91], [6.848, 1.839, 23.743], [8.501, 3.587, 17.945], [10.352, 9.533, 23.681], [1.6, 6.763, 21.926], [0.958, 8.306, 17.83], [8.458, 7.54, 19.829], [1.598, 1.514, 21.922], [8.516, 6.217, 18.289], [8.596, 2.986, 23.319], [4.697, 1.879, 16.407], [3.28, 6.178, 20.216], [6.616, 8.514, 19.391], [8.643, 2.181, 19.628], [2.29, 5.24, 12.467], [1.596, 2.986, 23.315], [6.855, 9.533, 23.691], [1.489, 0.475, 18.147], [5.414, 9.181, 13.927], [3.351, 7.094, 23.738], [3.275, 3.206, 19.425], [8.618, 8.806, 17.973], [5.001, 2.134, 19.709], [10.221, 4.863, 18.339], [6.766, 4.771, 18.443], [10.348, 1.839, 23.739], [3.35, 5.65, 22.213], [8.601, 6.764, 21.927], [10.305, 9.868, 18.602], [1.76, 1.836, 19.632], [8.599, 1.517, 21.926], [3.435, 4.579, 17.555], [3.005, 2.684, 16.861], [3.354, 9.536, 23.689], [10.353, 7.091, 23.742], [3.414, 0.798, 20.181], [6.967, 10.243, 18.188], [5.107, 9.484, 21.733], [5.1, 1.513, 21.929], [10.301, 8.441, 20.02], [8.603, 8.237, 23.316], [6.849, 5.649, 22.216], [10.089, 5.064, 16.274], [10.346, 0.761, 20.151], [3.349, 0.4, 22.212], [6.839, 4.282, 23.692], [1.606, 9.485, 21.728], [3.365, 5.202, 15.777], [5.096, 2.988, 23.317], [5.182, 0.803, 18.178], [6.984, 0.695, 20.036], [1.607, 7.21, 19.523], [8.59, 4.236, 21.734], [6.853, 7.09, 23.743], [1.596, 4.235, 21.732], [4.912, 7.3, 19.715], [10.341, 4.282, 23.689], [3.345, 4.285, 23.69], [10.321, 5.969, 20.048], [7.012, 3.609, 13.418], [0.093, 3.138, 19.31], [6.936, 0.959, 16.179], [1.656, 5.562, 18.208], [8.23, 3.823, 15.618], [8.75, 0.808, 18.167], [7.69, 7.294, 16.575], [2.617, 9.365, 17.07], [1.555, 9.663, 15.141], [6.801, 1.012, 13.479], [6.18, 8.824, 16.636], [2.907, 0.963, 12.594], [8.901, 1.963, 14.63], [8.952, 2.989, 12.643], [2.876, 6.322, 14.101], [7.931, 10.036, 12.028], [5.338, 3.397, 17.744], [3.211, 9.847, 13.75], [10.393, 8.877, 14.283], [6.836, 6.053, 20.14]]}, "structure_after_r2SCAN": {"cell_angstrom": [10.5, 10.5, 29.0], "elements": "O Si O O Si O O O Si O O O Si Si O O Si O O Si Si Si O O O O O O O Si Si O O Si O Si Si O Si O O O O O O O Si O O Si O Si O Si O Si O O O Si O O O Si O O Si Si O O O O O O Hf O O Hf O Hf O Hf O O Hf O O O O O O Hf O O Hf Hf O O Hf O Hf O O O O O O Hf Hf Hf O Hf O Hf Hf O Hf O O O O Hf O O O Hf Hf O O Hf O O O Hf O O Hf O O O Hf O O O O O O O Yb O Lu Yb O O O O O Yb Lu Lu O Yb Lu O", "tags": "11101001111001111000000001101101110011010000100011111010011010010000101122212222121121212211212111112211211111222112112211221221122212111222122111111111111111111111", "positions_angstrom": [[10.158, 10.113, 12.466], [4.722, 9.004, 15.333], [6.0, 6.2, 9.182], [5.727, 4.44, 7.344], [2.6, 8.124, 10.928], [9.86, 3.636, 5.945], [4.069, 10.345, 7.683], [7.559, 8.39, 10.717], [7.53, 0.706, 14.722], [6.888, 3.75, 9.66], [0.563, 6.723, 14.32], [3.89, 1.062, 5.341], [5.192, 7.603, 6.129], [5.733, 2.419, 13.221], [0.942, 4.74, 9.967], [3.289, 5.66, 9.038], [1.684, 5.939, 9.219], [2.062, 2.992, 5.693], [9.553, 6.292, 6.103], [6.739, 4.906, 8.502], [4.602, 10.347, 6.138], [10.162, 10.208, 6.571], [0.714, 2.523, 7.881], [4.682, 3.587, 5.257], [3.867, 2.398, 7.599], [9.08, 4.738, 13.826], [8.195, 9.788, 14.283], [0.279, 1.008, 5.773], [8.762, 2.128, 8.892], [8.487, 8.651, 9.414], [3.622, 2.554, 5.98], [1.499, 7.198, 10.226], [4.975, 2.334, 11.811], [9.762, 5.87, 14.745], [6.201, 0.14, 6.306], [4.479, 6.776, 8.972], [0.347, 10.229, 10.976], [0.432, 1.235, 10.348], [4.22, 1.172, 8.625], [2.675, 3.217, 10.949], [7.399, 4.626, 5.369], [4.439, 8.884, 5.431], [8.222, 4.952, 7.816], [5.248, 6.187, 5.334], [5.896, 1.419, 9.01], [1.017, 6.368, 7.81], [5.783, 4.693, 5.752], [9.318, 7.638, 8.438], [8.749, 7.168, 14.901], [1.458, 4.162, 11.438], [1.813, 9.578, 10.853], [3.446, 1.914, 11.394], [3.461, 7.98, 15.466], [8.778, 4.847, 6.269], [3.506, 1.018, 10.021], [7.301, 9.563, 6.808], [8.658, 9.953, 6.03], [4.766, 2.523, 14.492], [2.779, 7.993, 12.531], [10.303, 7.266, 7.194], [7.72, 1.529, 11.085], [10.142, 0.188, 8.125], [4.367, 7.405, 7.499], [7.257, 2.141, 9.606], [7.586, 9.566, 8.411], [0.325, 8.695, 6.54], [10.347, 1.604, 8.892], [0.586, 2.57, 6.265], [0.201, 3.368, 12.019], [6.732, 8.081, 6.406], [9.606, 9.533, 10.212], [4.015, 7.903, 10.107], [8.173, 9.431, 21.525], [4.674, 6.708, 21.724], [1.175, 8.182, 23.11], [6.419, 3.111, 19.638], [2.916, 1.786, 23.534], [9.921, 0.346, 22.004], [4.667, 4.179, 21.528], [9.921, 5.595, 22.011], [4.621, 5.852, 18.097], [4.676, 8.181, 23.114], [3.828, 10.414, 15.685], [6.61, 5.257, 16.258], [6.422, 0.344, 22.011], [2.972, 8.241, 18.742], [6.42, 1.784, 23.539], [8.094, 3.518, 17.788], [9.924, 9.477, 23.477], [1.172, 6.708, 21.722], [0.566, 8.242, 17.657], [8.049, 7.461, 19.644], [1.171, 1.458, 21.718], [8.111, 6.144, 18.117], [8.168, 2.931, 23.115], [4.307, 1.842, 16.264], [2.86, 6.103, 20.026], [6.207, 8.421, 19.206], [8.227, 2.109, 19.445], [2.108, 5.224, 12.437], [1.168, 2.93, 23.111], [6.427, 9.478, 23.487], [1.068, 0.398, 17.983], [5.07, 9.204, 13.803], [2.924, 7.038, 23.534], [2.862, 3.113, 19.263], [8.219, 8.73, 17.802], [4.6, 2.048, 19.534], [9.807, 4.787, 18.193], [6.358, 4.7, 18.264], [9.92, 1.783, 23.535], [2.922, 5.595, 22.009], [8.173, 6.708, 21.723], [9.896, 9.789, 18.441], [1.342, 1.762, 19.454], [8.171, 1.461, 21.722], [3.028, 4.496, 17.452], [2.611, 2.618, 16.691], [2.926, 9.48, 23.485], [9.925, 7.035, 23.538], [2.994, 0.726, 19.99], [6.565, 10.166, 18.021], [4.679, 9.428, 21.529], [4.672, 1.457, 21.725], [9.888, 8.36, 19.839], [8.175, 8.182, 23.112], [6.421, 5.593, 22.012], [9.715, 5.021, 16.156], [9.934, 0.683, 19.97], [2.921, 0.344, 22.008], [6.412, 4.226, 23.488], [1.178, 9.429, 21.524], [3.011, 5.133, 15.691], [4.668, 2.932, 23.113], [4.795, 0.738, 17.998], [6.548, 0.625, 19.862], [1.196, 7.13, 19.329], [8.162, 4.18, 21.53], [6.426, 7.034, 23.539], [1.168, 4.179, 21.528], [4.503, 7.217, 19.534], [9.914, 4.226, 23.485], [2.917, 4.229, 23.486], [9.895, 5.901, 19.875], [6.858, 3.558, 13.383], [-0.32, 3.052, 19.137], [6.612, 0.844, 16.049], [1.23, 5.474, 18.061], [7.888, 3.797, 15.464], [8.345, 0.719, 18.024], [7.344, 7.226, 16.398], [2.239, 9.318, 16.933], [1.251, 9.59, 14.999], [6.588, 0.967, 13.365], [5.844, 8.756, 16.476], [2.781, 1.09, 12.572], [8.648, 1.901, 14.601], [8.84, 2.96, 12.592], [2.623, 6.327, 14.069], [7.82, 10.044, 11.962], [4.932, 3.326, 17.6], [2.89, 9.868, 13.606], [10.121, 8.792, 14.184], [6.424, 5.976, 19.956]]}, "run_times": ["melt and quench of 2 cells with the learned potential PET-MAD, 64 runs (164 atoms): 2,031 to 5,452 s each on 4 vCPUs (AMD EPYC, Intel Xeon).", "r²SCAN relaxation in VASP, 128 runs (164 atoms): 2,058 to 8,592 s each on 16 vCPUs (AMD EPYC, Intel Xeon).", "HSE06 single point in VASP, 4 runs (164 atoms): 1,301 to 2,022 s each on 16 vCPUs (AMD EPYC, Intel Xeon)."]}